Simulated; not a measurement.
{"step": "Al(N(CH3)2)(CH3)* → Al(CH3)* + N(CH3)2*", "face": "γ-TiAl(110)", "about": "Part of a network of reactions for the thermal atomic layer deposition of TiAl on itself. The slab was cut from the crystal at rev-vdW-DF2's lattice (a = 2.808, c = 4.064 Å), and is 8.4 Å thick, with its lowest 57% of atoms held and Al outermost. Its indices are those of the usual four-atom cell, whose a is √2 times that one. In rev-vdW-DF2 it had the lowest surface energy, by only 1 to 3%, of 8 endings of 5 low-index faces that aren't polar, each in its smallest cell, at chemical potentials midway between those of the film's equilibria with its two neighbouring solids. In rev-vdW-DF2's tests of this slab with Cl, CO and an adatom, a finer k-mesh than the energies' moved an energy of adsorption by up to 0.02 eV (1.3%), a wider cell (where the site was the same) by 0.02 eV (1.4%), and more held layers by 0.09 eV (6.0%), where the percentages are of those energies' mean size. The film is taken to be this form of the crystal, though it may grow in another, or be amorphous. The clean slab has no moment in rev-vdW-DF2, but r²SCAN+rVV10 has a magnetic state that is 5 meV an atom lower, which isn't used.", "method": "Plane-wave PAW DFT in our DFT code. rev-vdW-DF2 made the structures and vibrations, from starts that learned potentials proposed, and r²SCAN+rVV10, optB88-vdW and RPBE are single points on those structures. optB88-vdW is close kin to rev-vdW-DF2, so their agreement shows little, and RPBE has no dispersion, so it binds large fragments too weakly. A star marks what is adsorbed. Each fragment is alone in its cell on a clean face, where a film that grows is crowded and rough. Energies are electronic, with no zero-point energy unless they say so. The slab is Al48Ti36, with its lowest 48 atoms held, in a cell of 1.37 nm² by 25 Å, with a dipole correction. Its k-mesh is 2×2 shifted for structures and 3×3 for energies, which are extrapolated from a Gaussian smearing of 0.2 eV. Each energy had a search for lower electronic states. rev-vdW-DF2's also tested for a magnet, and the other methods have spin only where it found one. Wavenumbers are with the slab held still, so by the reduced mass the stretch of a bond to one of its atoms is too low, by up to about half where that atom is much the lighter. Reactants and products are each at their lowest found, and apart, from runs that aren't among those timed here. Atoms count as bonded within 1.22 times the sum of their covalent radii plus 0.1 Å, and hollows of different stacking aren't told apart.", "search": "The learned potential PET-MAD began 18 scans and 40 guesses with the bonds half made, and refined the lowest, which it also tried at 24 other places. Another learned potential climbed from 32 copies of the lowest tops. DFT tried 2 of the lowest paths, and a lower one may exist. Moves between sites and conformers are taken to be faster than the step. One calculator jumped between all these structures, which is the likely cause of any warning on its trajectory's energy.", "known_errors": ["Against 15 barriers of small molecules on Ru, Rh, Ir and NiAl, derived from measurements (three are those of functionals that match molecular beams, one of them RPBE), the mean absolute error was 0.41 eV (46% of the mean size) in rev-vdW-DF2, 0.50 (55%) in r²SCAN+rVV10, 0.35 (39%) in optB88-vdW and 0.16 (18%) in RPBE. On average rev-vdW-DF2 put the 7 from the gas 0.56 eV (77%) too low, the 5 splittings on the surface 0.29 eV (31%) too low and the 3 recombinations 0.28 eV (22%) too high. In rev-vdW-DF2, 29 differences between them of over 0.2 eV (0.87 on average) were 58% off, and 86% had the right sign. So rev-vdW-DF2 missed our pass mark (0.2 eV and 25%, with differences under 50% off and 85% right in sign). RPBE met it. Trends between faces are barely tested. No measured case had a halogen, a precursor or a large ligand, or was on Mo or a silicide.", "In all 26 whole reactions that were checked against tabulated enthalpies (of metal halides, carbonyls and RuO₄), all four methods put the way from the gaseous precursor to the film too far uphill, by a mean 1.6 to 1.9 eV a molecule (47% to 57% of the mean size). Their spread doesn't show this error, and how it's shared among the steps is unknown.", "A random 162 steps were searched again on PET-MAD alone, about three times as hard and from another seed. In rev-vdW-DF2 its top was over 0.1 eV lower (about 14% of a typical barrier) in 24, and that much higher in 11. Only 10 of the lower ones were converged saddles that lead to the products, and those were at most 0.5 eV lower.", "As a test of the program alone, VASP made r²SCAN+rVV10 single points on the same structures for 1099 steps of smaller fragments without spin. Its barriers differed from our DFT code's by a mean 0.004 eV (0.6% of their mean size), and by at most 0.03."], "outcome": "The top is a saddle that was converged on DFT's forces, with a negative curvature along its mode. DFT relaxations from its two sides gave the structures before and after it. Those could stop at 0.05 eV/Å, so either may be a shelf and no true minimum.", "top_above_the_reactants_eV": {"rev-vdW-DF2": 0.71, "r²SCAN+rVV10": 0.79, "optB88-vdW": 0.71, "RPBE": 0.65, "range": "0.14 eV, 20% of their mean size (0.08 eV without RPBE)"}, "reaction_energy_eV": {"rev-vdW-DF2": 0.19, "r²SCAN+rVV10": 0.23, "optB88-vdW": 0.21, "RPBE": 0.19, "range": "0.04 eV, 20% of their mean size (0.04 eV without RPBE)", "signs": "agree"}, "rates": {"about": "By transition-state theory, at kT/h over the highest in free energy of the top and the two sides, with no tunnelling, diffusion or count of equivalent paths. Where two fragments meet, a constant is per site, and is to be multiplied by both coverages. The adsorbate's atoms vibrate harmonically on a rigid slab, with imaginary modes and those under 50 cm⁻¹ raised to that, which understates the entropy of what is loosely bound.", "°C": [200, 300, 400], "forward": {"rev-vdW-DF2_zero_point_change_to_the_top_eV": -0.04, "rev-vdW-DF2_prefactor_over_the_top_at_300_°C_per_s": "1.0e+13", "log10_rate_constant_per_s": {"rev-vdW-DF2": [5.8, 7.1, 8.0], "r²SCAN+rVV10": [4.9, 6.3, 7.4], "optB88-vdW": [5.8, 7.1, 8.0], "RPBE": [6.4, 7.6, 8.5], "range": [1.5, 1.3, 1.1], "range_without_RPBE": [0.9, 0.8, 0.6]}}, "backward": {"rev-vdW-DF2_zero_point_change_to_the_top_eV": -0.03, "rev-vdW-DF2_prefactor_over_the_top_at_300_°C_per_s": "3.7e+12", "log10_rate_constant_per_s": {"rev-vdW-DF2": [7.3, 8.3, 8.9], "r²SCAN+rVV10": [6.9, 7.9, 8.6], "optB88-vdW": [7.6, 8.5, 9.1], "RPBE": [7.9, 8.8, 9.3], "range": [1.0, 0.9, 0.7], "range_without_RPBE": [0.7, 0.6, 0.5]}}}, "in_rev-vdW-DF2": {"apart": {"Al(N(CH3)2)(CH3)*": "Al to 4 Al and 1 Ti; N to 1 Al", "Al(CH3)*": "Al to 4 Al and 1 Ti", "N(CH3)2*": "N to 2 Al"}, "along_the_path": {"before": {"eV_against_the_top_on_the_structures_mesh": -0.69, "parting_Al1–N10_Å": 2.01, "bonded": "Al to 4 Al and 1 Ti; N to 1 Al"}, "top": {"eV_against_the_top_on_the_structures_mesh": 0.0, "parting_Al1–N10_Å": 3.37, "bonded": "Al to 4 Al and 1 Ti; N to 1 Al"}, "after": {"eV_against_the_top_on_the_structures_mesh": -0.5, "parting_Al1–N10_Å": 3.95, "bonded": "Al to 4 Al and 1 Ti; N to 2 Al"}}, "at_the_top": {"bonds_to_the_slab_Å": {"Al1–Ti(s)": [2.59], "Al1–Al(s)": [2.71, 2.73, 2.99, 3.02], "N10–Al(s)": [1.87]}, "own_bonds_Å": {"Al1–C2": 1.97, "C6–N10": 1.45, "N10–C11": 1.46}, "bader_charge_e": -0.87, "bader_charges_e": {"Al1": 0.6, "C2": -0.72, "C6": 0.34, "N10": -1.36, "C11": 0.33}, "work_function_eV": {"clean": 4.29, "with_it": 4.11}, "d_band_centre_of_the_bonded_atoms_when_clean_eV": 1.13, "largest_move_of_a_slab_atom_Å": 0.24, "wavenumbers_cm-1": "63i 60 74 87 112 120 129 146 201 214 218 233 259 284 488 616 635 639 937 1037 1064 1108 1138 1161 1222 1383 1393 1395 1405 1411 1422 1434 1457 2848 2855 2883 2892 2934 2974 2977 3011 3015", "structure_Å": "Al1 0.00 0.00 1.23; C2 -0.03 0.26 3.19; H3 0.96 0.07 3.63; H4 -0.30 1.31 3.41; H5 -0.76 -0.39 3.68; C6 3.35 -2.28 2.84; H7 3.12 -1.65 3.72; H8 3.72 -3.25 3.22; H9 4.17 -1.80 2.28; N10 2.18 -2.45 1.99; C11 1.09 -3.06 2.73; H12 1.36 -4.07 3.09; H13 0.83 -2.46 3.63; H14 0.19 -3.15 2.10; Ti(s) 0.07 -0.45 -1.32; Al(s) -2.20 0.97 -0.02; Al(s) 2.21 0.99 -0.02; Al(s) 2.14 -1.84 0.22; Al(s) -2.07 -1.81 -0.01"}}, "run_times": ["a search for a fragment's poses with the learned potential PET-MAD (98 atoms): 858 s on 16 vCPUs (AMD EPYC).", "a search for a step's saddles with the learned potential PET-MAD (98 atoms): 1,042 s on 16 vCPUs (Intel Xeon).", "rev-vdW-DF2 search for a saddle and its ends in our DFT code, with the learned potential PET-MAD choosing the steps (98 atoms): 1,653 s on 16 vCPUs (Intel Xeon).", "rev-vdW-DF2 relaxation of a slab in our DFT code (84 atoms): 24 s on 16 vCPUs (AMD EPYC).", "rev-vdW-DF2 single point on a slab in our DFT code, with a search for lower electronic states, 3 runs (84 to 98 atoms): 22 to 260 s each on 16 vCPUs (AMD EPYC).", "r²SCAN+rVV10 single point on a slab in our DFT code, with a search for lower electronic states, 2 runs (84 to 98 atoms): 85 to 111 s each on 16 vCPUs (AMD EPYC).", "optB88-vdW single point on a slab in our DFT code, with a search for lower electronic states, 2 runs (84 to 98 atoms): 35 to 53 s each on 16 vCPUs (AMD EPYC).", "RPBE single point on a slab in our DFT code, with a search for lower electronic states, 2 runs (84 to 98 atoms): 26 to 60 s each on 16 vCPUs (AMD EPYC, Intel Xeon).", "searches for saddles and their ends with a learned potential, and not DFT (98 atoms): 63 s on one shared H100.", "rev-vdW-DF2 force constants of an adsorbate by finite differences in our DFT code, 3 runs (98 atoms): 530 to 1,912 s each on 16 vCPUs (AMD EPYC, Intel Xeon)."]}